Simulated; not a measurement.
{"property": "binding of a point defect to a dislocation", "host": "GaAs", "host_structure": "zinc-blende", "dislocation": "perfect screw dislocation", "burgers_vector": "1/2⟨110⟩, 4.01 Å long", "line": "⟨110⟩", "form": "glide set, reconstructed with a double period, which in r²SCAN lies 0.04 eV/Å above the lowest form found", "defect": "Mn in place of Ga", "series": ["Substitutes for Ga, and its vacancy, at the perfect screw dislocation (glide set) in GaAs, by defect", "Mn in place of Ga at the dislocations of GaAs, by dislocation"], "definition": "The defect's energy in the perfect crystal less that at its best place found at the core, each over the same cell without it, so that a positive value means attraction. The defect is defined by the atoms added and removed, and may take any shape. The main value has the Fermi level at the middle of each method's own gap, and on each side the charge that HSE06 makes stable there, among those found. The cores' own bands keep their filling.", "cell": "A periodic cell of 576 atoms, 16.0 Å long along the line, has two straight dislocations of opposite sign. Each lies 20 Å from the nearest other, and the cell was strained to cancel its mean stress, except along the line. They were begun undissociated, and the cell is too small for widely split partials. One dislocation takes the defect.", "method": "Plane-wave PAW DFT in our DFT code, at 0 K, with no vibrations or spin–orbit coupling. Every run has a cutoff of 330 eV (the middle of its fade, and below the program's default for many elements), with our DFT code's larger frozen core for As, and Gaussian smearing of 0.01 eV. r²SCAN relaxed the structures, at its own lattice. The values in HSE06 and a dielectric-dependent r²SCAN hybrid (8.6% exact exchange, which is 1/ε∞ in r²SCAN) are single points on those. Each supercell's energy follows our DFT code's search for lower electronic states, magnetic ones included. The reference is a perfect supercell of 576 atoms with the same length along the line. Forces are under 0.02 eV/Å, at the k-point (¼, ¼, ¼). Charged cells have Kumagai and Oba's correction, with r²SCAN's static permittivity (a mean of 13.7), and the two cells are aligned by the potential at the atoms farthest from the cores. A charge counts only where our own test finds its carriers bound to the defect, and not spread through the cell or along a core. A carrier that only a hybrid's own relaxation would trap is missed.", "search": "At the core the learned potential PET-OMat made 63 relaxations, from unlike sites and from random leaps. At each charge of the main search another learned potential relaxed 43 starts. DFT relaxed 28 structures: the lowest of those and some sites picked for their strain or bonding, and at other charges its own lowest and some with a bond opened. The perfect crystal was searched likewise, with 6 in DFT.", "known_errors": "This kind of calculation missed its small check against measurements. In Si, r²SCAN binds neutral O 44% and neutral B 90% more strongly than measured, and neutral Au 53% more weakly, though measurements average over sites. A weaker check of sites, mostly against images of nitride alloys, passed with 9 of 10: in eight cases in GaN, AlN and diamond (four from one experiment) r²SCAN puts the solute on the observed side of the core, as its size alone would, and in GaN it picks the dislocation that gathers more Al, but not the one that gathers more Mg. Binding energies in other hosts, and the charge levels, are unchecked. In 15 repeats, a cell with 1.8 times the atoms changed r²SCAN's binding by 0.025 eV (3%) on average, and by up to 0.08 eV (20%) for a charged dopant in GaAs. In 5, a longer line changed it by 0.016 eV (1%) on average. In 29 random cases, two searches from different seeds, one twice as wide and neither with exchanges of atoms, gave main values within 0.05 eV in 25. For a vacancy and an interstitial in SiC they differed by 0.6 and 0.7 eV (19 and 66%). In 6 cases the energy at some charge differed by over 0.1 eV, so the other charges and the levels are less sure. On 67 bindings in 14 semiconductors, r²SCAN in VASP differed by 0.024 eV (2%) on average, and at most by 0.18 eV (43%), for Cu in InP. That leaves out five in which VASP ended in another spin state, and those in which it gave no value. In 58 tests of r²SCAN, PBEsol and RPBE on small cells, these settings gave forces within 0.5% of those at 600 eV with the default cores.", "charge": {"at_the_core": -1, "in_the_perfect_crystal": -1}, "binding_energy_eV": {"r²SCAN": 0.47, "HSE06": 0.52, "dielectric-dependent r²SCAN hybrid": 0.5}, "agreement": "All find attraction. They span 0.05 eV, or 10% of their mean size.", "by_charge": {"+2": {"r²SCAN at the core": "4 As at 2.51–2.60 Å, 4.0 μB, but not stable while the clean core is neutral, so the core itself may hold these carriers", "r²SCAN in the perfect crystal": "leaves holes in a band"}, "+1": {"r²SCAN at the core": "4 As at 2.53–2.60 Å, 5.0 μB", "r²SCAN in the perfect crystal": "4 As at 2.47–2.48 Å, 3.0 μB", "binding_eV": {"r²SCAN": 0.71, "HSE06": 1.32}}, "0": {"r²SCAN at the core": "4 As at 2.49–2.55 Å, 4.0 μB", "r²SCAN in the perfect crystal": "4 As at 2.48 Å, 4.0 μB", "binding_eV": {"r²SCAN": 0.68, "HSE06": 0.75}}, "−1": {"r²SCAN at the core": "4 As at 2.52–2.56 Å, 5.0 μB", "r²SCAN in the perfect crystal": "4 As at 2.49 Å, 5.0 μB", "binding_eV": {"r²SCAN": 0.47, "HSE06": 0.52}}, "−2": {"r²SCAN at the core": "3 As + 1 Ga at 2.38–2.57 Å, 4.0 μB, but not stable while the clean core is neutral, so the core itself may hold these carriers", "r²SCAN in the perfect crystal": "leaves electrons in a band"}}, "charge_levels": {"about": "Transitions between the charges that count, in eV above the perfect crystal's valence edge, so with no shallow, hydrogen-like ones. HSE06 has only the charges that r²SCAN makes stable, or nearly so, in or near its gap, at the core or in the crystal. The core's are given only within the window in which the clean core stays neutral, as judged by the clean array's bands and by opening a bond to trap two carriers. Here it's narrowed by a deeper trap, which separate runs found by relaxing a guest's charged form without the guest.", "r²SCAN": {"crystal's_gap": 0.96, "in_the_perfect_crystal": {"0/−1": 0.11}, "window": [0.14, 0.79], "at_the_core": {"0/−1": 0.32}, "binding_eV_with_the_Fermi_level_at_the_window's_ends": [0.65, 0.47]}, "HSE06": {"crystal's_gap": 1.36, "in_the_perfect_crystal": {"0/−1": 0.09}, "window": [0.17, 1.1], "at_the_core": {"+1/−1": 0.43}, "binding_eV_with_the_Fermi_level_at_the_window's_ends": [1.03, 0.52]}}, "by_place": {"about": "r²SCAN's binding at each unlike place that it relaxed, with the charge 0 there and in the perfect crystal.", "columns": ["x from the core's middle (Å)", "y", "the clean site's volume (% over the crystal's)", "nearest atoms", "binding (eV)"], "rows": [[2.7, 0.5, 5.6, "4 As at 2.49–2.55 Å", 0.68], [0.5, -2.7, 5.7, "4 As at 2.49–2.55 Å", 0.66], [-3.0, -2.5, 2.4, "4 As at 2.45–2.59 Å", 0.55], [-3.0, -2.6, 2.5, "4 As at 2.46–2.58 Å", 0.5], [-1.1, 0.7, 5.5, "3 As + 1 Ga at 2.44–2.77 Å", 0.21], [-4.4, 0.6, -3.1, "4 As at 2.45–2.49 Å", 0.2], [9.8, -9.3, 0.2, "4 As at 2.48–2.49 Å", 0.07, "between the dislocations"], [-1.6, 0.8, 5.3, "4 As + 1 Ga at 2.48–2.88 Å", 0.02]]}, "structures_in_r²SCAN": {"about": "Of the main states. Atoms are given in Å from the guest, with z along the line, and at the core y normal to {111}. The crystal's nearest neighbours are 2.45 Å apart. A Löwdin charge depends on its basis, and suits only a comparison of the two places.", "clean_core": {"period_ang": 8.02, "in_8.02_ang_of_line": {"rings_of_3_4_5_or_7_atoms": {"5": 4, "7": 8}, "atoms_without_their_four_usual_neighbours": {"As bonded to 1 As and 3 Ga": 2, "Ga bonded to 3 As and 1 Ga": 2}}, "shortest_and_longest_bonds_ang": {"Ga–As": [2.39, 2.62], "As–As": [2.59, 2.59], "Ga–Ga": [2.61, 2.61]}, "least_and_greatest_bond_angle_deg": [91, 127]}, "at_the_core": {"ang_from_the_core's_middle": 2.7, "clean_site's_Voronoi_volume_percent_over_the_crystal's": 5.6, "clean_site's_neighbours": {"As": 4}, "electron's_potential_energy_at_the_clean_site_over_the_far_atoms'_eV": -0.14, "nearest_atoms": "4 As at 2.52–2.56 Å", "ang_off_its_site": 0.1, "host_atoms_that_moved_over_0.3_bonds": 0, "Lowdin_charge_e": 1.08, "moment_added_to_the_cell_muB": 5.0, "guest's_Hirshfeld_moment_muB": 4.4, "charge_correction_eV": 0.05, "atoms": ["Mn 0.00 0.00 0.00", "As 1.17 -0.81 2.08", "As 1.38 -0.96 -1.90", "As -2.10 -0.98 -1.07", "As -0.08 2.39 0.90", "Ga -1.28 3.24 -0.99", "Ga -3.73 0.13 0.40", "Ga 0.18 -0.06 -3.78", "Ga 1.30 -3.25 1.75", "As -0.06 2.36 -3.16", "Ga 2.21 3.24 0.65", "Ga 3.60 -0.05 -1.83", "Ga -2.19 -3.38 -0.73", "Ga 3.48 -0.02 2.21", "Ga 0.21 -0.03 4.23", "As -2.08 -0.98 -3.61", "Ga 1.36 -3.36 -2.29", "As -1.03 -4.01 1.43", "As -3.61 2.48 -0.50"]}, "in_the_perfect_crystal": {"nearest_atoms": "4 As at 2.49 Å", "ang_off_its_site": 0.01, "host_atoms_that_moved_over_0.3_bonds": 0, "Lowdin_charge_e": 1.06, "moment_added_to_the_cell_muB": 5.0, "guest's_Hirshfeld_moment_muB": 4.35, "charge_correction_eV": 0.05, "atoms": ["Mn 0.00 0.00 0.00", "As 1.18 -0.83 2.03", "As 1.18 -0.83 -2.03", "As 0.01 2.49 0.00", "As -2.35 -0.84 0.00", "Ga 0.03 -0.02 -4.00", "Ga 0.03 -0.02 4.00", "Ga -1.14 3.29 -1.98", "Ga -3.48 -0.02 -1.98", "Ga -1.14 3.29 1.99", "Ga -3.48 -0.02 1.99", "Ga 2.30 3.29 0.00", "Ga -2.34 -3.26 0.00", "Ga 3.46 -0.02 2.03", "Ga 1.18 -3.26 2.03", "Ga 3.47 -0.02 -2.02", "Ga 1.18 -3.26 -2.02"]}}, "run_times": ["r²SCAN relaxation of the host alone in the dipole's cell, with a search for lower electronic states, in our DFT code (576 atoms): 50 s on one H100.", "a search of a defect's sites and shapes, with the learned potential PET-OMat, 2 runs (576 atoms): 126 to 163 s each on 16 vCPUs (Intel Xeon).", "r²SCAN relaxation of the defect in the dipole's cell, with a search for lower electronic states, in our DFT code, 28 runs (576 atoms): 84 to 188 s each on one H100.", "relaxations with a learned potential, and not DFT, 10 runs (576 atoms): 3 to 9 s each on one shared H100.", "r²SCAN relaxation of the host after the guest has left, in the dipole's cell, with a search for lower electronic states, in our DFT code, 2 runs (576 atoms): 66 to 72 s each on one H100.", "HSE06 single point of the defect in the dipole's cell, with a search for lower electronic states, in our DFT code, 4 runs (576 atoms): 183 to 239 s each on one H100.", "HSE06 single point of the host alone in the dipole's cell, with a search for lower electronic states, in our DFT code (576 atoms): 85 s on one H200.", "r²SCAN relaxation of carriers that the clean core traps, in the dipole's cell, with a search for lower electronic states, in our DFT code, 3 runs (576 atoms): 52 to 392 s each on one H200.", "HSE06 single point of carriers that the clean core traps, in the dipole's cell, with a search for lower electronic states, in our DFT code, 2 runs (576 atoms): 87 to 94 s each on one H200.", "r²SCAN relaxation of carriers that the clean core traps, in the dipole's cell, with a search for lower electronic states, in our DFT code (576 atoms): 57 s on one H100.", "dielectric-dependent r²SCAN hybrid single point of the defect in the dipole's cell, with a search for lower electronic states, in our DFT code (576 atoms): 207 s on one H100.", "dielectric-dependent r²SCAN hybrid single point of the host alone in the dipole's cell, with a search for lower electronic states, in our DFT code (576 atoms): 117 s on one H200.", "r²SCAN relaxation of the host alone in the perfect supercell, with a search for lower electronic states, in our DFT code (576 atoms): 41 s on one H100.", "r²SCAN relaxation of the defect in the perfect supercell, with a search for lower electronic states, in our DFT code, 6 runs (576 atoms): 81 to 138 s each on one H100.", "HSE06 single point of the defect in the perfect supercell, with a search for lower electronic states, in our DFT code, 3 runs (576 atoms): 234 to 544 s each on one H100.", "HSE06 single point of the host alone in the perfect supercell, with a search for lower electronic states, in our DFT code (576 atoms): 87 s on one H200.", "dielectric-dependent r²SCAN hybrid single point of the defect in the perfect supercell, with a search for lower electronic states, in our DFT code (576 atoms): 237 s on one H100.", "dielectric-dependent r²SCAN hybrid single point of the host alone in the perfect supercell, with a search for lower electronic states, in our DFT code (576 atoms): 114 s on one H200."]}